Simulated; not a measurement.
{"formula": "SrHfF6", "space_group": "Cmme", "property": "Bader charges", "method": {"name": "r²SCAN, with Bader's analysis of the density", "program": "our DFT code", "known_error": "In our tests on over 100 crystals, our DFT code's and VASP's mean charges of an element differed by 0.01 e in the median, and by about 0.3 e at most, in perchlorates, where our DFT code's match a calculation with all the electrons."}, "notes": ["A Bader charge is not an oxidation state: in a salt it's usually smaller, and in an alloy it also counts how the atoms share the space.", "Our own script averages the atoms' charges, and gives any maximum of the density on a bond between two like atoms of a non-metal or metalloid to those atoms.", "The values leave out spin–orbit coupling.", "The remaining notes are on the crystal's structure and ground state.", "The gap of a halide in r²SCAN is typically 25 to 35% too narrow, by our tests."], "values": {"mean_charges_e": {"Sr": 1.76, "Hf": 2.93, "F": -0.78}, "mean_basin_volumes_Å3": {"Sr": 16.6, "Hf": 9.2, "F": 13.8}}, "structure": {"cell": {"a": 7.502, "b": 10.926, "c": 5.321}, "sites": [["Sr", "4g", 0, 0.25, 0.4527], ["Hf", "4a", 0.25, 0, 0], ["F", "8m", 0, 0.0756, 0.1535], ["F", "16o", 0.189, 0.1279, 0.7395]], "relaxed_in": "r²SCAN", "starting_structure": "a calculated one from the Open Quantum Materials Database"}, "ground_state": {"method": "r²SCAN", "program": "our DFT code", "energy_above_hull_meV_per_atom": 0, "magnetic_order": "none"}, "run_times": {"this_property": ["Our DFT code, r²SCAN single point with Bader charges (16 atoms, 192 k-points): 22 s on 4 vCPUs (AMD EPYC)."]}}